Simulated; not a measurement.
{"formula": "C11H6ClMnO4S", "space_group": "P-1", "property": "band gap", "method": {"name": "HSE06, without phonons or spin–orbit coupling, but for the values that name the coupling", "program": "dft", "known_error": ""}, "notes": ["Coordinates of k are in the reciprocal axes of the conventional cell."], "structure": {"cell": {"a": 6.853, "b": 9.144, "c": 10.106, "alpha": 99.23, "beta": 107.77, "gamma": 92.97}, "sites": [["Mn", "2i", 0.1831, 0.1653, 0.0597], ["H", "2i", 0.1263, 0.9289, 0.297], ["H", "2i", 0.1305, 0.0717, 0.7009], ["H", "2i", 0.1447, 0.5954, 0.4238], ["H", "2i", 0.2441, 0.8091, 0.6236], ["H", "2i", 0.3854, 0.0985, 0.4751], ["H", "2i", 0.4858, 0.3132, 0.6744], ["C", "2i", 0.0003, 0.9976, 0.2932], ["C", "2i", 0.0074, 0.7331, 0.0522], ["C", "2i", 0.0299, 0.6628, 0.447], ["C", "2i", 0.0633, 0.1293, 0.4115], ["C", "2i", 0.0842, 0.7829, 0.5585], ["C", "2i", 0.1759, 0.3704, 0.6357], ["C", "2i", 0.2478, 0.3206, 0.205], ["C", "2i", 0.2686, 0.1659, 0.4958], ["C", "2i", 0.3267, 0.2861, 0.6082], ["C", "2i", 0.3577, 0.0569, 0.17], ["C", "2i", 0.3789, 0.2304, 0.9925], ["O", "2i", 0.1202, 0.6674, 0.1216], ["O", "2i", 0.2962, 0.42, 0.2974], ["O", "2i", 0.4657, 0.9911, 0.2432], ["O", "2i", 0.5046, 0.2699, 0.9491], ["S", "2i", 0.0945, 0.9451, 0.8796], ["Cl", "2i", 0.2442, 0.5192, 0.777]], "relaxed_in": "r²SCAN+rVV10", "starting_structure": "a measured one from the Crystallography Open Database"}, "values": {"band_gap_eV": 3.74, "gap_type": "direct", "valence_top_at": "zone-boundary point k = (0.5, −0.5, 0)", "conduction_bottom_at": "zone-boundary point k = (0.5, −0.5, 0)", "least_direct_gap_eV": 3.74, "band_gap_with_spin_orbit_eV": 3.73}, "ground_state": {"method": "r²SCAN+rVV10", "program": "dft", "energy_above_hull_meV_per_atom": 314, "band_gap_eV": 2.78, "magnetic_order": "none"}, "notes_on_the_results": {"notes": ["The gap with spin–orbit coupling is HSE06's, less the 0.01 eV that the coupling takes from the gap in r²SCAN on this structure."]}, "run_times": {"this_property": ["HSE06 single point with band energies (48 atoms, 16 k-points, bands at 4 k-points): 60 s on 32 vCPUs (Intel Xeon).", "r²SCAN single point, 2 runs (48 atoms): 6 s (16 k-points) and 39 s (80 k-points) on 16 vCPUs.", "r²SCAN single point with band energies, 2 runs (48 atoms, 16 k-points): 27 s (bands at 24 k-points) and 30 s (bands at 77 k-points) on 16 vCPUs (Intel Xeon).", "r²SCAN+SOC single point with band energies (48 atoms, 16 k-points, with a search for the band edges over many further k-points): 49 s on 16 vCPUs (Intel Xeon).", "Together these used 72 vCPU-minutes.", "Of these, the runs added for a study of the band edges with spin–orbit coupling (methods run: r²SCAN, r²SCAN+SOC) used 40 vCPU-minutes.", "A calculation may also rest on runs that weren't added for it."]}}